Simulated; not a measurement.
{"material": "amorphous SiO₂/largely crystalline HfO₂ with an oxide layer of 75% Ba and 25% Y", "family": "dipole layers between amorphous silica and largely crystalline hafnia", "design": {"dopant": "Ba", "codopant": "Y", "share": 25}, "added_cations_1e14_per_cm2": {"Ba": 5.44, "Y": 1.81}, "method": "Learned potentials made this structure. NEP89 quenched the two films, and PET-MAD relaxed them, and then, with every mass set to 25 u, melted the middle of the stack at 5000 K, held it at 3200 K for 4.5 ps, cooled it to 1400 K in 9 ps and then to 100 K, and relaxed it. r²SCAN at 500 eV (PAW, Γ point, dipole correction) then relaxed it for up to 12 steps, towards 0.12 eV/Å. Atoms tagged 0 stayed where the potentials put them, and those tagged 2 moved as one body. The undoped stacks' and crystalline oxides' values were calculated beforehand in the DFT code, with the same PAW files. A threshold shift is the vacuum step of a blank, which is the same stack with a layer of HfO₂, less this stack's.", "check_against_measurements": "This method missed its check: for six elements, differences between mean shifts were 0.32 V off, where 0.25 was allowed and predicting no change gives 0.44. That supports a large change's direction, and not its size. The other quantities are unchecked. No measured shift was compared for Ba. Measured with Y alone, in other stacks: −0.14 V for 0.1 nm of its oxide, and −0.22 V for 0.7 nm (Zheng et al., IEEE Transactions on Electron Devices, 2022).", "limits": "There is no silicon channel, gate metal or fixed charge, and the layer was put at the interface by hand. The potentials have no explicit long-range electrostatics. PET-MAD's energies favour large dipoles more than r²SCAN's do, so it probably exaggerates differences between layers. The slab's free faces can set its gap. The melt's height is fixed by an assumed volume for each oxide, which the added thickness mostly repeats.", "note": "This is one small glass. Its step scatters from glass to glass by 0.6 to 1.2 V, depending on the layer, so only the mean of many is a prediction. A state's shares are as the DFT code divides it among the atoms, and another division would give other shares.", "zero_of_the_shifts": "The blank only adds HfO₂ to HfO₂, which should shift nothing, yet its vacuum step lies 0.26 ± 0.05 V from that of the stack with no layer, for an unknown cause. So the zero of these shifts is unsure by about that much, and those from the blank were mostly more negative than the measured ones.", "threshold_shift_of_all_cells_V": {"mean": -1.22, "standard_error": 0.086, "cells": 128, "mean_from_the_stack_with_no_layer": -0.955}, "r2SCAN": {"vacuum_step_hafnia_less_silica_eV": 0.522, "slab_gap_eV": 3.306, "highest_filled_state_shares": {"Si": 0.0, "O": 0.95, "Hf": 0.04, "Y": 0.01, "Ba": 0.01}, "lowest_empty_state_shares": {"Si": 0.25, "O": 0.65, "Hf": 0.01, "Y": 0.02, "Ba": 0.07}, "threshold_shift_V": -1.995, "largest_force_left_eV_per_angstrom": 0.164, "dopants": {"Ba": {"effective_coordination_number": 5.14, "oxygen_bond_angstrom": 2.728, "share_of_its_oxygens_on_Si": 0.53, "share_of_its_oxygens_on_Hf": 0.47}, "Y": {"effective_coordination_number": 4.9, "oxygen_bond_angstrom": 2.22, "share_of_its_oxygens_on_Si": 0.36, "share_of_its_oxygens_on_Hf": 0.64}}, "Si_O_Si_bridges": 44, "oxygens_on_one_Si": 8, "O_O_bonds": 0}, "structure_from_the_learned_potentials": {"cell_angstrom": [10.5, 10.5, 30.0], "elements": "Si Si O O O O O Si O O Si O O O Si O O O Si O O Si Si O O O O Si O O O O Si O Si O Si O Si O O O O O Si O Si Si Si O O Si Si O O O O O O Si O O O O O Si O Si Si O Si O O O O Hf O Hf Hf Hf O O O O O O Hf Hf Hf O O O Hf Hf Hf O O O O O Hf O O O O Hf Hf O O Hf O Hf O O O Hf Hf O O O Hf Hf O O Hf O Hf Hf O Hf O Hf O O O O O O O O O O O O Y O Ba O Ba O Y Ba O Ba O Ba O O O O Ba", "tags": "00011101010000001100100100011011000111101101111110000000010110110001011022212212211211211212211211212222111122221212121212111122212211111111222211111111111111111", "positions_angstrom": [[7.484, 8.54, 6.393], [7.099, 0.85, 6.382], [1.597, 6.34, 6.051], [2.429, 2.655, 13.013], [4.228, 4.633, 13.145], [4.088, 10.017, 15.085], [4.735, 9.194, 9.06], [2.533, 9.02, 12.012], [6.748, 2.186, 5.515], [8.896, 1.596, 11.196], [2.865, 2.581, 6.518], [6.34, 3.605, 7.626], [8.898, 7.745, 6.44], [1.711, 3.65, 6.081], [1.023, 4.974, 6.692], [5.766, 0.5, 7.281], [9.759, 6.625, 12.736], [6.408, 3.477, 12.111], [5.43, 6.338, 6.156], [4.28, 2.982, 5.878], [7.698, 3.154, 9.733], [6.027, 9.98, 8.532], [9.657, 0.68, 8.212], [6.425, 6.001, 13.044], [5.428, 6.012, 7.772], [2.886, 7.628, 8.008], [1.308, 4.886, 8.294], [2.726, 4.155, 13.653], [1.065, 6.289, 10.712], [9.919, 5.189, 6.5], [6.844, 0.099, 9.849], [1.61, 7.868, 12.673], [6.574, 5.019, 8.408], [10.076, 2.051, 9.006], [5.82, 3.424, 6.085], [3.174, 4.197, 10.268], [4.781, 9.98, 13.636], [2.65, 4.057, 15.235], [0.768, 6.452, 12.337], [6.456, 7.503, 5.727], [2.923, 1.562, 10.622], [9.928, 4.376, 10.115], [7.07, 8.876, 7.941], [1.654, 5.258, 13.043], [6.308, 3.413, 10.516], [6.146, 4.983, 9.972], [5.901, 4.5, 13.355], [2.983, 1.366, 12.22], [8.325, 0.034, 10.629], [3.097, 2.569, 8.117], [2.08, 8.963, 5.921], [1.762, 10.338, 6.752], [2.645, 7.499, 6.403], [8.332, 1.097, 7.401], [2.472, 10.2, 8.196], [7.482, 9.965, 5.581], [10.321, 6.966, 8.451], [2.6, 8.708, 10.426], [4.007, 6.961, 5.714], [0.373, 5.604, 9.42], [8.349, 9.594, 11.91], [2.395, 1.121, 5.997], [9.367, 10.134, 9.415], [5.152, 2.505, 9.896], [0.201, 0.15, 7.081], [9.241, 6.435, 7.33], [7.943, 5.784, 8.021], [9.237, 2.862, 10.088], [3.154, 8.936, 8.929], [2.029, 0.004, 12.451], [3.526, 2.784, 9.68], [5.884, 4.93, 5.429], [5.537, 4.183, 22.555], [5.54, 7.683, 22.548], [8.065, 0.689, 22.749], [7.94, 5.724, 19.301], [8.062, 7.688, 22.746], [4.281, 0.683, 24.132], [5.115, 0.734, 20.444], [9.531, 4.185, 24.144], [2.811, 7.68, 22.739], [6.803, 7.629, 18.899], [1.52, 5.939, 20.919], [0.29, 0.696, 22.551], [9.378, 8.258, 19.196], [9.033, 3.804, 19.538], [4.282, 4.181, 24.137], [10.133, 0.786, 17.344], [2.552, 9.36, 19.118], [5.571, 2.435, 24.512], [0.423, 7.22, 16.043], [0.286, 4.183, 22.561], [9.531, 7.686, 24.133], [0.207, 4.33, 20.49], [7.787, 2.354, 18.947], [3.131, 2.429, 24.567], [1.46, 9.306, 20.816], [6.754, 9.439, 20.89], [0.322, 9.438, 24.495], [9.47, 6.03, 20.57], [1.699, 9.434, 23.028], [0.289, 7.682, 22.55], [2.815, 0.686, 22.741], [3.132, 9.431, 24.553], [8.567, 2.251, 17.113], [7.957, 9.645, 19.246], [5.267, 4.124, 20.404], [1.109, 2.109, 17.671], [8.381, 5.941, 24.565], [9.534, 0.687, 24.135], [5.542, 0.693, 22.553], [1.695, 2.433, 23.041], [9.091, 0.789, 19.336], [5.57, 9.434, 24.499], [3.442, 0.75, 18.873], [6.947, 5.936, 23.037], [2.444, 2.542, 19.154], [8.062, 4.186, 22.758], [3.87, 3.935, 18.61], [3.132, 5.936, 24.563], [5.351, 7.723, 20.357], [6.95, 9.438, 23.036], [6.673, 2.413, 20.835], [8.777, 5.94, 17.504], [9.299, 7.735, 16.879], [6.58, 4.162, 18.803], [4.28, 7.68, 24.127], [1.694, 5.93, 23.04], [8.384, 9.436, 24.564], [0.305, 7.626, 20.453], [0.321, 5.938, 24.511], [6.947, 2.437, 23.042], [4.039, 7.946, 18.554], [1.117, 9.92, 17.727], [6.384, 0.67, 18.798], [10.165, 0.539, 15.39], [6.7, 5.872, 20.922], [8.074, 7.756, 15.303], [8.386, 9.657, 17.246], [4.195, 9.429, 20.594], [8.383, 2.436, 24.571], [5.57, 5.934, 24.504], [0.323, 2.433, 24.514], [2.811, 4.182, 22.755], [7.867, 7.695, 13.211], [1.456, 7.58, 18.846], [1.551, 9.325, 15.216], [6.328, 9.595, 13.805], [4.648, 2.802, 16.359], [4.091, 2.469, 20.669], [2.843, 5.97, 18.916], [8.159, 1.141, 14.058], [1.362, 2.642, 20.813], [0.139, 4.36, 16.441], [4.292, 5.953, 20.458], [4.074, 6.255, 10.96], [1.27, 4.427, 18.787], [4.438, 0.908, 12.835], [6.256, 3.69, 14.675], [4.029, 8.831, 12.638], [5.885, 8.694, 16.532]]}, "structure_after_r2SCAN": {"cell_angstrom": [10.5, 10.5, 30.0], "elements": "Si Si O O O O O Si O O Si O O O Si O O O Si O O Si Si O O O O Si O O O O Si O Si O Si O Si O O O O O Si O Si Si Si O O Si Si O O O O O O Si O O O O O Si O Si Si O Si O O O O Hf O Hf Hf Hf O O O O O O Hf Hf Hf O O O Hf Hf Hf O O O O O Hf O O O O Hf Hf O O Hf O Hf O O O Hf Hf O O O Hf Hf O O Hf O Hf Hf O Hf O Hf O O O O O O O O O O O O Y O Ba O Ba O Y Ba O Ba O Ba O O O O Ba", "tags": "00011101010000001100100100011011000111101101111110000000010110110001011022212212211211211212211211212222111122221212121212111122212211111111222211111111111111111", "positions_angstrom": [[7.484, 8.54, 6.393], [7.099, 0.85, 6.382], [1.597, 6.34, 6.051], [2.186, 2.677, 12.902], [4.035, 4.578, 13.141], [3.892, 10.116, 15.048], [4.735, 9.194, 9.06], [2.272, 9.042, 11.949], [6.748, 2.186, 5.515], [8.853, 1.604, 11.161], [2.865, 2.581, 6.518], [6.34, 3.605, 7.626], [8.898, 7.745, 6.44], [1.711, 3.65, 6.081], [1.023, 4.974, 6.692], [5.766, 0.5, 7.281], [9.558, 6.485, 12.588], [6.292, 3.519, 12.125], [5.43, 6.338, 6.156], [4.28, 2.982, 5.878], [7.659, 3.19, 9.755], [6.027, 9.98, 8.532], [9.657, 0.68, 8.212], [6.172, 6.046, 13.043], [5.428, 6.012, 7.772], [2.886, 7.628, 8.008], [1.308, 4.886, 8.294], [2.512, 4.137, 13.632], [1.032, 6.28, 10.695], [9.919, 5.189, 6.5], [6.835, 0.119, 9.824], [1.271, 7.954, 12.583], [6.574, 5.019, 8.408], [10.076, 2.051, 9.006], [5.82, 3.424, 6.085], [3.189, 4.254, 10.231], [4.524, 9.992, 13.582], [2.363, 3.985, 15.195], [0.6, 6.449, 12.293], [6.456, 7.503, 5.727], [2.811, 1.617, 10.537], [9.908, 4.367, 10.081], [7.07, 8.876, 7.941], [1.519, 5.309, 13.021], [6.252, 3.444, 10.528], [6.111, 5.005, 9.963], [5.703, 4.525, 13.367], [2.772, 1.395, 12.126], [8.313, 0.049, 10.618], [3.097, 2.569, 8.117], [2.08, 8.963, 5.921], [1.762, 10.338, 6.752], [2.645, 7.499, 6.403], [8.332, 1.097, 7.401], [2.472, 10.2, 8.196], [7.482, 9.965, 5.581], [10.321, 6.966, 8.451], [2.535, 8.693, 10.389], [4.007, 6.961, 5.714], [0.36, 5.593, 9.413], [8.296, 9.593, 11.871], [2.395, 1.121, 5.997], [9.357, 10.132, 9.406], [5.119, 2.511, 9.897], [0.201, 0.15, 7.081], [9.241, 6.435, 7.33], [7.943, 5.784, 8.021], [9.204, 2.862, 10.073], [3.154, 8.936, 8.929], [1.782, 0.054, 12.284], [3.503, 2.826, 9.669], [5.884, 4.93, 5.429], [4.815, 4.249, 22.263], [4.817, 7.75, 22.257], [7.343, 0.756, 22.457], [7.285, 5.809, 19.002], [7.34, 7.754, 22.454], [3.558, 0.749, 23.84], [4.405, 0.759, 20.164], [8.808, 4.252, 23.852], [2.088, 7.746, 22.448], [6.108, 7.677, 18.617], [0.827, 5.981, 20.611], [-0.432, 0.762, 22.259], [8.675, 8.451, 19.108], [8.374, 3.895, 19.181], [3.56, 4.247, 23.846], [9.405, 0.86, 17.067], [1.86, 9.368, 18.846], [4.848, 2.501, 24.22], [0.237, 7.283, 15.78], [-0.436, 4.25, 22.269], [8.809, 7.753, 23.841], [-0.478, 4.388, 20.204], [7.109, 2.435, 18.708], [2.409, 2.495, 24.275], [0.788, 9.321, 20.514], [5.999, 9.536, 20.577], [-0.4, 9.504, 24.203], [8.76, 6.073, 20.318], [0.977, 9.5, 22.736], [-0.434, 7.748, 22.259], [2.092, 0.752, 22.45], [2.41, 9.497, 24.261], [7.798, 2.24, 16.803], [7.227, 9.748, 18.949], [4.572, 4.183, 20.104], [0.4, 2.094, 17.429], [7.659, 6.008, 24.274], [8.812, 0.753, 23.844], [4.819, 0.76, 22.261], [0.973, 2.5, 22.749], [8.374, 0.885, 19.086], [4.848, 9.5, 24.208], [2.668, 0.753, 18.553], [6.225, 6.002, 22.746], [1.752, 2.592, 18.881], [7.34, 4.253, 22.466], [3.203, 3.973, 18.351], [2.41, 6.002, 24.272], [4.638, 7.76, 20.066], [6.227, 9.504, 22.744], [5.986, 2.51, 20.535], [8.418, 6.226, 17.386], [9.288, 7.965, 16.856], [5.903, 4.246, 18.464], [3.557, 7.747, 23.836], [0.972, 5.997, 22.748], [7.661, 9.503, 24.272], [-0.412, 7.658, 20.222], [-0.401, 6.004, 24.22], [6.224, 2.503, 22.751], [3.285, 7.963, 18.285], [0.213, 9.783, 17.389], [5.659, 0.803, 18.501], [9.67, 0.713, 15.125], [6.005, 5.939, 20.608], [8.089, 7.884, 15.119], [7.797, 9.7, 16.991], [3.462, 9.467, 20.287], [7.661, 2.502, 24.28], [4.848, 6.001, 24.212], [-0.4, 2.499, 24.223], [2.089, 4.248, 22.463], [7.778, 7.726, 13.116], [0.619, 7.58, 18.505], [1.194, 9.572, 15.039], [6.053, 9.529, 13.62], [4.382, 2.702, 16.363], [3.401, 2.494, 20.365], [2.133, 6.006, 18.579], [7.6, 1.278, 13.987], [0.663, 2.703, 20.527], [-0.484, 4.443, 16.166], [3.585, 5.998, 20.138], [4.04, 6.298, 11.066], [0.588, 4.441, 18.486], [4.211, 0.905, 12.745], [6.072, 3.738, 14.686], [3.7, 8.822, 12.688], [5.663, 8.267, 16.129]]}, "run_times": ["melt and quench of 2 cells with the learned potential PET-MAD, 64 runs (161 atoms): 1,936 to 6,638 s each on 4 vCPUs (AMD EPYC, Intel Xeon).", "r²SCAN relaxation, 128 runs (161 atoms): 107 to 960 s each on 16 vCPUs (AMD EPYC, Intel Xeon).", "HSE06 single point, 4 runs (161 atoms): 423 to 945 s each on 16 vCPUs (AMD EPYC, Intel Xeon)."]}